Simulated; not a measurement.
{"formula": "MgFeSi2O6", "space_group": "C2/c", "property": "relaxed structure and formation energy", "method": {"name": "r²SCAN+U (U = 2.5 eV on Fe)", "program": "dft", "known_error": "On oxides and halides with a U in our tests, it missed measured formation enthalpies by 0.03 eV per atom and volumes by 1% on average. Its competing phases and elements may have used one too. Put on one zero, their energies agreed within 0.13 meV per atom in nine of ten, but about one magnetic run in fifty ended in another state."}, "notes": ["The hull is built from a list of measured and predicted phases of these elements, in the same method. Most of those were relaxed by a learned potential and then loosely by DFT, which in a few left the potential's cell as it was.", "The energies of the metals with a U, and of O₂, F₂ and Cl₂, each have a shift that is fitted to measured formation enthalpies.", "A label such as O1 counts that element's sites, in the structure's order.", "The formation energy is relative to hcp Mg, Fe's fitted energy, diamond Si and O₂'s fitted energy.", "Its gap is called direct or indirect in the zone of the magnetic cell, which is twice as large as the crystal's primitive cell and folds its bands.", "In our tests on oxides, the gap in r²SCAN with a U missed measured ones by 0.5 eV on average, and was about as often too wide as too narrow.", "r²SCAN+U can choose the wrong magnetic order, or give one to a crystal that really has none."], "caution": "Some of these results are doubtful; see the notes after them.", "values": {"formation_energy_eV_per_atom": -2.798, "energy_above_hull_meV_per_atom": 32, "band_gap_eV": 2.95, "gap_is_direct": false, "least_direct_gap_eV": 2.97, "density_g_per_cm3": 3.47, "volume_Å3_per_atom": 11.11, "magnetic_order": "antiferromagnetic", "kind_of_order_is_decided_in_this_method": true, "net_moment_μB_per_formula_unit": 0.0, "dimensions_of_bonding": 3, "is_polar": false, "nearest_neighbours_Å": {"Si–O": 1.59, "Mg–O": 2.02, "Fe–O": 2.06}, "neighbours": {"Mg": "6 O (2 at 2.02, 2 at 2.04 and 2 at 2.35 Å)", "Fe": "6 O (2 at 2.06, 2 at 2.15 and 2 at 2.22 Å) [FeO₆ octahedron, angles 79 to 97°]", "Si": "4 O at 1.59 to 1.67 Å [SiO₄ tetrahedron, angles 99 to 119°]", "O1": "1 Si at 1.59 Å, 1 Mg at 2.02 Å and 1 Fe at 2.06 Å", "O2": "1 Si at 1.62 Å, 1 Mg at 2.04 Å and 2 Fe at 2.15 and 2.22 Å", "O3": "2 Si at 1.65 and 1.67 Å (139° apart) and 1 Mg at 2.35 Å"}, "shortest_distances_of_other_pairs_Å": {"Mg–Si": 2.84, "Mg–Fe": 3.05, "Si–Si": 3.1, "Fe–Fe": 3.18, "Fe–Si": 3.3}, "lowest_mixture_of_other_formulas": [{"formula": "MgSiO3", "space_group": "P2_1/c", "share_of_atoms": 0.5, "formation_energy_eV_per_atom": -3.158, "structure_is_from": "the Materials Project"}, {"formula": "Fe2SiO4", "space_group": "Pnma", "share_of_atoms": 0.35, "formation_energy_eV_per_atom": -2.203, "structure_is_from": "the Materials Project"}, {"formula": "SiO2", "space_group": "P3_221", "share_of_atoms": 0.15, "formation_energy_eV_per_atom": -3.12, "structure_is_from": "the Materials Project"}], "energy_above_that_mixture_meV_per_atom": 20}, "measured": ["Measured on FeMgSi2O6 (hypersthene, Pbca): formation enthalpy -658.6 kcal/mol.", "Measured on FeMgSi2O6 (hypersthene, Pbca): formation enthalpy -658.6 kcal/mol, or -2.856 eV/atom."], "structure": {"cell": {"a": 10.073, "b": 8.881, "c": 5.358, "beta": 112.02}, "sites": [["Mg", "4e", 0, 0.2614, 0.25], ["Fe", "4e", 0, 0.9031, 0.25], ["Si", "8f", 0.2063, 0.4117, 0.6959], ["O", "8f", 0.1184, 0.2582, 0.6494], ["O", "8f", 0.121, 0.096, 0.1765], ["O", "8f", 0.1523, 0.5288, 0.8779]], "relaxed_in": "r²SCAN+U (U = 2.5 eV on Fe)", "before_relaxation": {"source": "a calculated one from the Materials Project", "space_group": "C2/c", "cell": {"a": 9.836, "b": 9.255, "c": 5.314, "beta": 108.37}, "sites": [["Mg", "4e", 0, 0.2444, 0.25], ["Fe", "4e", 0, 0.8989, 0.25], ["Si", "8f", 0.2009, 0.413, 0.7414], ["O", "8f", 0.1196, 0.2635, 0.6271], ["O", "8f", 0.123, 0.0916, 0.1587], ["O", "8f", 0.1493, 0.468, 0.9942]]}}, "notes_on_the_results": {"notes": ["DFT reaches this structure both by itself and after a learned potential has taken the relaxation's first steps. No distortion of lower symmetry was looked for, except any that an order of spins or orbitals brings, so the crystal may be unstable against one.", "The crystal's relaxation moved far from the starting structure.", "Through its 6 O, Mg shares edges with 3 Fe and 2 Si, and corners with 4 Si. Through its 6 O, Fe shares edges with 3 Mg and 2 Fe, and corners with 6 Si. Through its 4 O, Si shares an edge with 1 Mg, and corners with 2 Mg, 3 Fe and 2 Si (Si–O–Si 139°).", "The crystal lies 32 meV per atom above another structure of this formula, one from the Materials Project in space group Pbca. That structure has a formation energy of −2.829 eV per atom and 10.7 Å³ per atom, and is listed with 80 atoms in its primitive cell. On its own mesh of k-points, that structure's gap is 3.5 eV in r²SCAN+U (a full calculation may find another magnetic order, and a gap that differs by about 1 eV). The Materials Project or the COD lists a sample in that space group.", "Occupations of the d shells' natural orbitals, out of 1 for each spin, with U = 2.5 eV on Fe: Fe, majority 1.00 × 3, 0.99 × 2 and minority 0.99, 0.10, 0.09, 0.03 × 2.", "The electrons with a U may settle in several states, and this is the lowest that a search found in this cell."]}, "run_times": {"relaxation_and_ground_state": ["The learned potential PET-OMat, first guess at the structure, which DFT may not use (20 atoms): 11 s on 4 vCPUs (AMD EPYC).", "r²SCAN+U single point, 15 runs: from 9 s (20 atoms, 45 k-points, light settings) to 1.7 min (40 atoms, 112 k-points, spin-polarised) on 4 vCPUs, summing to 7.3 min.", "r²SCAN+U single point, 11 runs (spin-polarised): from 10 s (20 atoms, 64 k-points, light settings) to 35 s (20 atoms, 45 k-points) on 16 vCPUs, summing to 3.2 min.", "r²SCAN+U search for the lowest filling of the orbitals, 2 runs (20 atoms, 12 k-points, spin-polarised, light settings): 15 to 26 s each on 4 vCPUs.", "r²SCAN+U search for the lowest filling of the orbitals (40 atoms, 6 k-points, spin-polarised, light settings): 7 s on 16 vCPUs (AMD EPYC).", "r²SCAN+U relaxation, 3 runs (20 atoms, spin-polarised): from 25 s (30 k-points, 7 steps) to 4.5 min (45 k-points, 13 steps) on 4 vCPUs, summing to 5.5 min.", "r²SCAN+U single point with band energies, 2 runs (40 atoms, 112 k-points, spin-polarised): 34 s (bands at 10 k-points) and 56 s (bands at 46 k-points) on 16 vCPUs (Intel Xeon).", "Together these used 2.2 vCPU-hours."]}}